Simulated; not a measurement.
{"formula": "La2Ni3RhP4", "space_group": "P-4m2", "property": "Bader charges", "method": {"name": "r²SCAN, with Bader's analysis of the density", "program": "our DFT code", "known_error": "In our tests on over 100 crystals, our DFT code's and VASP's mean charges of an element differed by 0.01 e in the median, and by about 0.3 e at most, in perchlorates, where our DFT code's match a calculation with all the electrons."}, "notes": ["Sites are numbered by element in the order of the structure's list, and are given only where an element's atoms differ by 0.05 e or more.", "A Bader charge is not an oxidation state: in a salt it's usually smaller, and in an alloy it also counts how the atoms share the space.", "Our own script averages the atoms' charges, and gives any maximum of the density on a bond between two like atoms of a non-metal or metalloid to those atoms.", "Electrons between the atoms, as in an electride, count as an atom's unless the density has a maximum there.", "The remaining notes are on the crystal's structure and ground state.", "r²SCAN can give a metal moments that are too large, or that the real one lacks, and can choose the wrong order."], "caution": "The crystal's structure or ground state is in some doubt; see the notes after the results.", "structure": {"cell": {"a": 4.106, "c": 9.397}, "sites": [["La", "2g", 0, 0.5, 0.2579], ["Ni", "1a", 0, 0, 0], ["Ni", "2g", 0, 0.5, 0.608], ["Rh", "1b", 0.5, 0.5, 0], ["P", "1c", 0.5, 0.5, 0.5], ["P", "1d", 0, 0, 0.5], ["P", "2g", 0, 0.5, 0.8628]], "relaxed_in": "r²SCAN", "starting_structure": "a calculated one from the Alexandria database"}, "values": {"mean_charges_e": {"La": 1.58, "Ni": 0.0, "Rh": -0.37, "P": -0.69}, "charges_of_unlike_sites_e": {"Ni1": 0.12, "Ni2": -0.07, "P1": -0.58, "P2": -0.59, "P3": -0.8}, "mean_basin_volumes_Å3": {"La": 19.1, "Ni": 12.0, "Rh": 16.9, "P": 16.8}}, "ground_state": {"method": "r²SCAN", "program": "our DFT code", "energy_above_hull_meV_per_atom": 35, "magnetic_order": "ferromagnetic", "kind_of_order_is_decided_in_this_method": false}, "notes_on_the_results": {"notes": ["The remaining notes are on the crystal's structure and ground state.", "The magnetic order is undecided, since the lowest states are too close to rank with confidence."]}, "run_times": {"this_property": ["Our DFT code, r²SCAN single point with Bader charges (10 atoms, 576 k-points, spin-polarised): 36 s on 16 vCPUs (AMD EPYC)."]}}